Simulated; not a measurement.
{"material": "amorphous Si₀.₈Zn₀.₂O₁.₈ on monolayer WSe₂", "family": "amorphous insulators on monolayer channels", "design": {"channel": "WSe2", "host": "Si", "guest": "Zn", "share": 0.2, "nitrogen": 0}, "what": "one periodic stack of amorphous Si₀.₈Zn₀.₂O₁.₈ and monolayer WSe₂, with two interfaces", "formula": "W12Zn10H8O94Se24Si40", "method": "A stack is periodic, with one perfect trigonal prismatic sheet of 12 formula units between the two faces of a film of the insulator. The film was melted and quenched alone by the learned potential PET-MAD, with every mass set to 25 u, and four hydrogens on each face, which extra anions balance (two H₂O in an oxide). Restraints kept it within 21 Å, the anions apart, and each hydrogen on an anion near its face. That potential, with D3's dispersion, laid the sheet on the film and set the stack's height. Then r²SCAN+rVV10 relaxed its atoms for up to about eight steps at Γ, and r²SCAN at one other k-point lined up the sheet and the film's middle by the potentials at their atoms. The insulator's edges are medians over 6 cells of the glass alone, which PET-MAD quenched and r²SCAN relaxed. They are from PBE0 with 1/ε∞ of exact exchange, in one snapshot of PET-MAD's zero-point and 300 K vibrations. The sheet is cut from the 2H crystal, as r²SCAN+rVV10 relaxes that. Its edges are the free sheet's in HSE06, each moved as spin–orbit coupling moves r²SCAN's. The code is our DFT code, but for the crystal, the spin–orbit shifts and the glass's ε∞, which are VASP's.", "check_against_measurements": {"summary": "This method failed its check, against 20 barriers for holes by photoemission on MoS₂ and WS₂ of one or more layers. A change of insulator was 1.31 eV off (root mean square), where 0.5 was allowed and predicting no change gives 1.28. The values were 1.0 eV off, and the worst, one each of TiO₂ and ZnO, 2.5 eV. Three changes of channel on silica were 0.95 eV off, against 0.57. Six conduction edges by internal photoemission were from 0.4 eV too low to 1.4 eV too high. These figures are from before hydrogen was tethered to the anions in the melt. The channel's gap, which the barrier for electrons subtracts, is unchecked, as are the density, the permittivity and the bonds.", "properties": {}}, "caveats": ["The barriers rest on the dipoles of the film's faces, which the potential and the assumed amount of hydrogen set, and the standard errors leave that out. The potential feels no long-range field, and nothing keeps a film unpolarised. So a stack's barriers are for the film's middle, between faces whose own can differ by 2 eV. An insulator that is grown on a sheet may meet it quite differently, and its screening of the sheet's gap isn't included.", "A stack has a gap if r²SCAN gives it over 0.3 eV at its one k-point. The others are averaged in, and the mean is unsound if they are the majority.", "By our own rule, a cell is partly crystallised if its cations' strongest Bragg peak is over half a perfect crystal's. Glassy ones have 0.15 to 0.4 of it, and some lie between.", "The hybrid's gaps of these glasses can miss those of real films by about 2 eV either way. Silica's is 9.9 eV against a measured 8.9 (Afanas'ev and Stesmans, 2000).", "The quick quench leaves defects in some films, such as molecules of water, or silicon with under four anions."], "against_photoemission": "This very pair wasn't compared. In the check's SiO₂ on multilayer WSe₂, the insulator's conduction edge over the channel's valence edge is 0.41 eV below one group's measured value. This design may miss by another amount.", "this_stack": {"electron_barrier_ev": 1.178, "hole_barrier_ev": 5.339, "r2scan_gap_at_one_k_point_ev": 1.784}, "mean_of_all_stacks": {"electron_barrier_ev": 1.628, "hole_barrier_ev": 4.891, "percent_with_a_gap": 100.0}, "partly_crystallised": false, "strongest_bragg_peak_of_the_cations": 0.194, "closest_pair_across_without_hydrogen": {"atoms": "Se–Zn", "angstrom": 2.68}, "hydrogens_on_no_anion": 0, "oxygens_with_two_or_more_hydrogens": 0, "silicons_with_under_four_anions": 0, "quench_ps": 14.7, "structure_from_learned_potential": {"lattice_angstrom": [[11.424, 0.0, 0.0], [-5.712, 9.894, 0.0], [0.0, 0.0, 27.618]], "sites_fractional": [["W", 0.1379, 0.649, 0.0562], ["Se", 0.8028, 0.3133, 0.9961], ["Se", 0.8055, 0.3154, 0.1163], ["W", 0.3036, 0.981, 0.0572], ["Se", 0.9712, 0.6479, 0.9959], ["Se", 0.9704, 0.6475, 0.1164], ["W", 0.1375, 0.1478, 0.0559], ["Se", 0.8054, 0.8158, 0.9957], ["Se", 0.8038, 0.8135, 0.1159], ["W", 0.3051, 0.4819, 0.0554], ["Se", 0.9693, 0.1455, 0.9958], ["Se", 0.9712, 0.1484, 0.1162], ["W", 0.4711, 0.8145, 0.0563], ["Se", 0.1377, 0.4827, 0.996], ["Se", 0.1367, 0.4799, 0.1151], ["W", 0.4709, 0.3153, 0.0559], ["Se", 0.1387, 0.9812, 0.9959], ["Se", 0.1364, 0.9817, 0.1169], ["W", 0.6377, 0.648, 0.0553], ["Se", 0.3043, 0.3144, 0.9952], ["Se", 0.3048, 0.316, 0.1154], ["W", 0.8038, 0.9807, 0.0564], ["Se", 0.4714, 0.6491, 0.9951], ["Se", 0.4713, 0.6471, 0.1159], ["W", 0.6375, 0.1478, 0.0567], ["Se", 0.3051, 0.8161, 0.9964], ["Se", 0.3044, 0.8137, 0.1169], ["W", 0.8042, 0.4811, 0.0561], ["Se", 0.4696, 0.1466, 0.9975], ["Se", 0.4715, 0.1497, 0.117], ["W", 0.9713, 0.8149, 0.0561], ["Se", 0.638, 0.4805, 0.9954], ["Se", 0.6377, 0.4821, 0.1155], ["W", 0.9701, 0.3136, 0.0556], ["Se", 0.6373, 0.9816, 0.9962], ["Se", 0.6378, 0.9811, 0.1167], ["O", 0.8512, 0.4052, 0.7986], ["O", 0.3299, 0.4847, 0.6872], ["O", 0.4133, 0.6093, 0.5077], ["Zn", 0.3396, 0.8712, 0.7221], ["O", 0.6451, 0.28, 0.7384], ["O", 0.5382, 0.341, 0.4387], ["O", 0.1268, 0.8994, 0.513], ["O", 0.7738, 0.0125, 0.4384], ["O", 0.0821, 0.6249, 0.8155], ["O", 0.6022, 0.9585, 0.7826], ["Si", 0.9637, 0.3733, 0.6567], ["O", 0.7526, 0.0076, 0.6125], ["Si", 0.1992, 0.9038, 0.3166], ["Si", 0.5451, 0.6544, 0.7877], ["O", 0.3625, 0.4367, 0.2835], ["Si", 0.7328, 0.1304, 0.4363], ["Si", 0.3815, 0.2779, 0.4611], ["O", 0.812, 0.1841, 0.7542], ["Si", 0.2177, 0.3603, 0.6541], ["O", 0.2433, 0.4241, 0.601], ["O", 0.901, 0.8256, 0.3261], ["O", 0.9032, 0.4085, 0.7063], ["O", 0.5975, 0.0814, 0.4681], ["Si", 0.4942, 0.8601, 0.8227], ["O", 0.6473, 0.1246, 0.5617], ["O", 0.4543, 0.6977, 0.6007], ["O", 0.8635, 0.6168, 0.8431], ["O", 0.6061, 0.1852, 0.9039], ["O", 0.3113, 0.7102, 0.6843], ["O", 0.9869, 0.0632, 0.6435], ["Si", 0.0036, 0.9873, 0.3342], ["Si", 0.8187, 0.7162, 0.5651], ["Si", 0.4614, 0.1452, 0.3045], ["O", 0.1398, 0.7718, 0.7313], ["O", 0.4955, 0.6935, 0.7385], ["O", 0.1954, 0.2706, 0.217], ["Si", 0.4839, 0.0769, 0.8696], ["O", 0.9191, 0.8992, 0.4638], ["O", 0.3345, 0.3107, 0.8589], ["O", 0.0823, 0.3152, 0.8994], ["Si", 0.2351, 0.4046, 0.2498], ["O", 0.7088, 0.162, 0.3819], ["O", 0.1552, 0.0108, 0.3368], ["O", 0.7895, 0.1103, 0.8482], ["Si", 0.1713, 0.7688, 0.4158], ["O", 0.8587, 0.2641, 0.4616], ["Zn", 0.5466, 0.6176, 0.627], ["Si", 0.9228, 0.0271, 0.438], ["Si", 0.5431, 0.0216, 0.5216], ["Zn", 0.2469, 0.6138, 0.6145], ["Si", 0.2256, 0.6318, 0.8097], ["Si", 0.9905, 0.8148, 0.4804], ["O", 0.4462, 0.2563, 0.2726], ["O", 0.9837, 0.4551, 0.2246], ["O", 0.6366, 0.5647, 0.6701], ["Si", 0.1019, 0.0919, 0.6831], ["O", 0.4213, 0.262, 0.7758], ["O", 0.4876, 0.9336, 0.871], ["O", 0.6924, 0.6676, 0.7922], ["O", 0.3454, 0.9926, 0.2921], ["O", 0.3884, 0.3654, 0.5076], ["Si", 0.7161, 0.6003, 0.8414], ["O", 0.6045, 0.5141, 0.2508], ["O", 0.7809, 0.9277, 0.2247], ["Zn", 0.5396, 0.5453, 0.5109], ["O", 0.06, 0.0817, 0.8372], ["O", 0.5361, 0.4358, 0.3434], ["O", 0.5318, 0.8749, 0.5266], ["Si", 0.3409, 0.6103, 0.7176], ["Si", 0.4252, 0.725, 0.545], ["O", 0.0565, 0.5277, 0.6368], ["Si", 0.7336, 0.1683, 0.3242], ["Si", 0.79, 0.6811, 0.6651], ["O", 0.2329, 0.2282, 0.6632], ["Zn", 0.0642, 0.6124, 0.697], ["O", 0.0278, 0.7589, 0.4327], ["O", 0.0661, 0.3213, 0.6725], ["O", 0.1992, 0.8084, 0.3593], ["O", 0.7808, 0.4674, 0.2014], ["Zn", 0.2624, 0.4149, 0.5327], ["Si", 0.9719, 0.2575, 0.4952], ["O", 0.6999, 0.6746, 0.8887], ["O", 0.8629, 0.3112, 0.3089], ["Si", 0.4878, 0.4115, 0.2864], ["Si", 0.7617, 0.061, 0.7928], ["Si", 0.7972, 0.3168, 0.75], ["Si", 0.8517, 0.0512, 0.2622], ["Si", 0.7602, 0.5545, 0.2401], ["Si", 0.28, 0.9792, 0.492], ["O", 0.8388, 0.2701, 0.6245], ["O", 0.9721, 0.0419, 0.3829], ["O", 0.267, 0.6917, 0.5485], ["O", 0.6024, 0.4397, 0.8396], ["Si", 0.9259, 0.7391, 0.2846], ["Si", 0.9609, 0.3394, 0.2623], ["Si", 0.4966, 0.175, 0.7619], ["O", 0.3023, 0.1229, 0.4752], ["O", 0.4335, 0.4963, 0.7957], ["O", 0.6553, 0.626, 0.5621], ["O", 0.9029, 0.1852, 0.5464], ["O", 0.526, 0.1323, 0.8145], ["O", 0.8425, 0.9801, 0.7815], ["O", 0.1687, 0.6319, 0.4273], ["Zn", 0.1776, 0.5919, 0.4899], ["O", 0.4512, 0.1803, 0.361], ["Si", 0.9988, 0.0195, 0.7836], ["Zn", 0.2583, 0.4216, 0.8712], ["O", 0.8458, 0.7265, 0.233], ["Zn", 0.2294, 0.1116, 0.862], ["O", 0.8971, 0.1922, 0.2341], ["O", 0.8988, 0.6992, 0.7073], ["O", 0.8623, 0.6711, 0.615], ["O", 0.3372, 0.0492, 0.8842], ["O", 0.8653, 0.8762, 0.5723], ["O", 0.2654, 0.5815, 0.8566], ["O", 0.2741, 0.5338, 0.2148], ["Si", 0.4508, 0.373, 0.817], ["O", 0.1022, 0.4029, 0.506], ["O", 0.8837, 0.6956, 0.5163], ["O", 0.0759, 0.122, 0.7388], ["O", 0.2225, 0.5526, 0.7593], ["O", 0.6045, 0.1555, 0.2957], ["O", 0.783, 0.8225, 0.6619], ["O", 0.0879, 0.8083, 0.2765], ["Si", 0.7847, 0.1465, 0.5857], ["Si", 0.0397, 0.8314, 0.7257], ["O", 0.107, 0.9524, 0.686], ["O", 0.4065, 0.0524, 0.7275], ["O", 0.1084, 0.3771, 0.2836], ["Si", 0.8479, 0.9431, 0.6218], ["O", 0.3447, 0.7899, 0.7962], ["O", 0.8421, 0.5764, 0.293], ["O", 0.937, 0.4573, 0.8879], ["O", 0.9882, 0.0616, 0.2865], ["O", 0.3962, 0.0057, 0.531], ["O", 0.0146, 0.8874, 0.776], ["O", 0.0229, 0.1636, 0.4685], ["O", 0.2899, 0.895, 0.4469], ["Zn", 0.9551, 0.1512, 0.8723], ["Si", 0.9331, 0.5254, 0.8362], ["O", 0.5365, 0.7449, 0.8322], ["Si", 0.4699, 0.3191, 0.3836], ["O", 0.7549, 0.0437, 0.3071], ["O", 0.3273, 0.2976, 0.4081], ["H", 0.8987, 0.4605, 0.2133], ["H", 0.1981, 0.549, 0.2119], ["H", 0.1448, 0.1867, 0.2345], ["H", 0.7953, 0.8503, 0.2274], ["H", 0.6466, 0.718, 0.8839], ["H", 0.9429, 0.5097, 0.9163], ["H", 0.6924, 0.2023, 0.8915], ["H", 0.0407, 0.3716, 0.9009]]}, "structure_after_r2scan": {"lattice_angstrom": [[11.424, 0.0, 0.0], [-5.712, 9.894, 0.0], [0.0, 0.0, 27.618]], "sites_fractional": [["W", 0.121, 0.6505, 0.0494], ["Se", 0.7856, 0.3146, 0.9898], ["Se", 0.7895, 0.3165, 0.1105], ["W", 0.287, 0.9828, 0.05], ["Se", 0.9534, 0.6488, 0.989], ["Se", 0.9542, 0.6502, 0.11], ["W", 0.1211, 0.1492, 0.0485], ["Se", 0.7871, 0.8172, 0.9894], ["Se", 0.7873, 0.8146, 0.1103], ["W", 0.2879, 0.4833, 0.0486], ["Se", 0.9495, 0.1431, 0.9887], ["Se", 0.955, 0.1495, 0.1094], ["W", 0.454, 0.816, 0.0496], ["Se", 0.1212, 0.4849, 0.9891], ["Se", 0.1203, 0.482, 0.109], ["W", 0.4543, 0.3171, 0.0497], ["Se", 0.1224, 0.983, 0.9882], ["Se", 0.1199, 0.9837, 0.1099], ["W", 0.6209, 0.6489, 0.0492], ["Se", 0.2889, 0.3168, 0.9881], ["Se", 0.2867, 0.317, 0.1091], ["W", 0.7853, 0.9807, 0.0502], ["Se", 0.4553, 0.6507, 0.9883], ["Se", 0.454, 0.6485, 0.1096], ["W", 0.621, 0.1492, 0.0506], ["Se", 0.288, 0.8172, 0.9891], ["Se", 0.2872, 0.8157, 0.1103], ["W", 0.7872, 0.4821, 0.05], ["Se", 0.4544, 0.1497, 0.9909], ["Se", 0.4537, 0.1503, 0.1109], ["W", 0.9543, 0.8169, 0.0491], ["Se", 0.621, 0.4818, 0.989], ["Se", 0.6211, 0.483, 0.1103], ["W", 0.9537, 0.3154, 0.0487], ["Se", 0.6203, 0.9832, 0.9897], ["Se", 0.6198, 0.9815, 0.111], ["O", 0.8569, 0.3948, 0.7996], ["O", 0.3336, 0.4953, 0.6849], ["O", 0.3992, 0.6241, 0.5119], ["Zn", 0.3299, 0.8736, 0.729], ["O", 0.6571, 0.2614, 0.739], ["O", 0.5403, 0.3298, 0.4338], ["O", 0.1372, 0.9155, 0.5174], ["O", 0.7895, 0.027, 0.438], ["O", 0.0839, 0.6129, 0.8128], ["O", 0.6098, 0.9546, 0.7877], ["Si", 0.9811, 0.3893, 0.6541], ["O", 0.7631, 0.0334, 0.6194], ["Si", 0.2022, 0.898, 0.3166], ["Si", 0.5467, 0.6493, 0.7897], ["O", 0.3568, 0.4078, 0.2793], ["Si", 0.7437, 0.1414, 0.4372], ["Si", 0.3906, 0.2896, 0.4569], ["O", 0.8272, 0.1712, 0.7617], ["Si", 0.2404, 0.3611, 0.6518], ["O", 0.3137, 0.4055, 0.6], ["O", 0.9067, 0.8214, 0.3292], ["O", 0.9203, 0.389, 0.7099], ["O", 0.6075, 0.0849, 0.4692], ["Si", 0.4981, 0.8538, 0.826], ["O", 0.659, 0.1407, 0.5621], ["O", 0.4449, 0.6994, 0.6054], ["O", 0.8684, 0.6115, 0.8385], ["O", 0.6108, 0.1806, 0.9011], ["O", 0.3308, 0.7321, 0.6884], ["O", 0.9861, 0.0685, 0.6543], ["Si", 0.0097, 0.9846, 0.334], ["Si", 0.8154, 0.7347, 0.5682], ["Si", 0.4657, 0.13, 0.301], ["O", 0.1307, 0.7628, 0.7311], ["O", 0.5012, 0.6943, 0.741], ["O", 0.1843, 0.2377, 0.2147], ["Si", 0.4825, 0.0682, 0.8707], ["O", 0.9339, 0.9191, 0.4673], ["O", 0.3363, 0.2987, 0.8572], ["O", 0.0807, 0.3117, 0.8936], ["Si", 0.2304, 0.3768, 0.2449], ["O", 0.7189, 0.1736, 0.3831], ["O", 0.1622, 0.0102, 0.3342], ["O", 0.7921, 0.0975, 0.8566], ["Si", 0.1825, 0.7882, 0.4202], ["O", 0.867, 0.2751, 0.4641], ["Zn", 0.5179, 0.5867, 0.623], ["Si", 0.9388, 0.0425, 0.4378], ["Si", 0.5524, 0.0342, 0.5233], ["Zn", 0.2498, 0.674, 0.6238], ["Si", 0.2314, 0.6268, 0.8106], ["Si", 0.0004, 0.831, 0.4851], ["O", 0.4558, 0.2417, 0.268], ["O", 0.983, 0.445, 0.2224], ["O", 0.6243, 0.5673, 0.6705], ["Si", 0.1018, 0.0927, 0.6933], ["O", 0.4442, 0.2724, 0.7732], ["O", 0.4862, 0.9251, 0.8737], ["O", 0.6933, 0.6618, 0.7919], ["O", 0.3463, 0.9778, 0.2895], ["O", 0.4036, 0.4037, 0.4939], ["Si", 0.723, 0.5994, 0.841], ["O", 0.605, 0.5051, 0.248], ["O", 0.7674, 0.9139, 0.2297], ["Zn", 0.5423, 0.5801, 0.5069], ["O", 0.055, 0.0649, 0.8481], ["O", 0.537, 0.418, 0.339], ["O", 0.5351, 0.8863, 0.5333], ["Si", 0.3529, 0.6208, 0.7169], ["Si", 0.4206, 0.7387, 0.5516], ["O", 0.0691, 0.5513, 0.6474], ["Si", 0.7421, 0.1679, 0.3252], ["Si", 0.7764, 0.6877, 0.6683], ["O", 0.2356, 0.2287, 0.675], ["Zn", 0.0706, 0.5816, 0.7202], ["O", 0.0363, 0.7708, 0.4383], ["O", 0.0865, 0.3349, 0.6547], ["O", 0.2038, 0.813, 0.3628], ["O", 0.79, 0.4728, 0.1989], ["Zn", 0.272, 0.4174, 0.5345], ["Si", 0.9809, 0.2674, 0.497], ["O", 0.7254, 0.6836, 0.8881], ["O", 0.8687, 0.3099, 0.308], ["Si", 0.4892, 0.3947, 0.2818], ["Si", 0.7691, 0.0492, 0.8014], ["Si", 0.8077, 0.2986, 0.7528], ["Si", 0.8494, 0.0422, 0.264], ["Si", 0.7636, 0.553, 0.2387], ["Si", 0.2888, 0.0024, 0.4953], ["O", 0.8552, 0.2997, 0.6198], ["O", 0.9871, 0.0464, 0.3831], ["O", 0.2662, 0.7168, 0.5556], ["O", 0.6048, 0.4407, 0.8423], ["Si", 0.9248, 0.7318, 0.2867], ["Si", 0.9617, 0.331, 0.26], ["Si", 0.5035, 0.1712, 0.7616], ["O", 0.3093, 0.15, 0.4853], ["O", 0.434, 0.491, 0.7962], ["O", 0.652, 0.6472, 0.5603], ["O", 0.9093, 0.186, 0.5468], ["O", 0.5138, 0.1149, 0.8142], ["O", 0.8423, 0.9615, 0.7905], ["O", 0.1917, 0.6596, 0.4354], ["Zn", 0.19, 0.6018, 0.4959], ["O", 0.4508, 0.1621, 0.3576], ["Si", 0.0003, 0.0075, 0.7938], ["Zn", 0.2596, 0.4086, 0.8718], ["O", 0.8478, 0.7255, 0.2351], ["Zn", 0.2261, 0.1031, 0.8718], ["O", 0.8898, 0.1797, 0.2346], ["O", 0.8834, 0.7031, 0.7108], ["O", 0.8495, 0.6811, 0.6176], ["O", 0.3379, 0.0403, 0.8874], ["O", 0.865, 0.8946, 0.5783], ["O", 0.2696, 0.5707, 0.8554], ["O", 0.2757, 0.5014, 0.2073], ["Si", 0.4558, 0.3694, 0.8171], ["O", 0.1091, 0.4114, 0.5128], ["O", 0.8893, 0.7171, 0.5211], ["O", 0.0762, 0.1169, 0.7498], ["O", 0.2243, 0.5561, 0.7565], ["O", 0.6097, 0.1405, 0.2952], ["O", 0.7727, 0.8308, 0.6666], ["O", 0.0866, 0.7956, 0.2794], ["Si", 0.7963, 0.1636, 0.5866], ["Si", 0.0307, 0.8233, 0.7288], ["O", 0.104, 0.9518, 0.6922], ["O", 0.4088, 0.0552, 0.7254], ["O", 0.1094, 0.3632, 0.2794], ["Si", 0.8473, 0.9563, 0.6294], ["O", 0.3483, 0.7858, 0.7981], ["O", 0.8384, 0.5688, 0.2932], ["O", 0.9422, 0.4587, 0.8887], ["O", 0.9887, 0.0519, 0.2856], ["O", 0.4077, 0.0233, 0.5322], ["O", 0.0193, 0.8788, 0.7817], ["O", 0.0375, 0.1826, 0.4672], ["O", 0.297, 0.9276, 0.4471], ["Zn", 0.9455, 0.1271, 0.8917], ["Si", 0.9357, 0.5182, 0.8364], ["O", 0.537, 0.7364, 0.835], ["Si", 0.4698, 0.3012, 0.379], ["O", 0.7671, 0.0432, 0.3126], ["O", 0.3273, 0.2818, 0.403], ["H", 0.9012, 0.4564, 0.2108], ["H", 0.2073, 0.5272, 0.2045], ["H", 0.1323, 0.1563, 0.2335], ["H", 0.7875, 0.84, 0.2296], ["H", 0.6606, 0.7139, 0.8908], ["H", 0.9446, 0.5097, 0.9172], ["H", 0.6921, 0.1796, 0.8915], ["H", 0.0433, 0.3712, 0.8973]]}, "definitions": "The barrier for holes is the channel's valence edge less the insulator's, and that for electrons is the insulator's conduction edge less the channel's. By our own rule, the glass's valence edge passes over one filled level for every 20 anions, which in oxides usually puts it 0.2 to 0.7 eV under the highest, and with nitrogen can put it further. Its conduction edge passes over up to as many empty levels that are spread over fewer than ten atoms.", "run_times": ["r²SCAN and HSE06 on the channel in our DFT code, 2 runs (3 to 12 atoms): 24 to 45 s each on 16 vCPUs (AMD EPYC, Intel Xeon).", "melt, quench and vibrations of the glass with PET-MAD, 6 runs (112 atoms): 1,899 to 2,480 s each on 4 vCPUs (AMD EPYC).", "r²SCAN relaxation of the glass in our DFT code, 6 runs (112 atoms): 128 to 332 s each on 16 vCPUs (AMD EPYC).", "levels of the glass in our DFT code, once with HSE06 and twice with dielectric-dependent PBE0, 6 runs (112 atoms): 210 to 525 s each on 16 vCPUs (AMD EPYC, Intel Xeon).", "melt and quench of the film with PET-MAD, 16 runs (152 atoms): 908 to 1,952 s each on 4 vCPUs (AMD EPYC, Intel Xeon).", "relaxation of the sheet on the film with PET-MAD and D3, 16 runs (188 atoms): 293 to 1,693 s each on 4 vCPUs (AMD EPYC, Intel Xeon).", "r²SCAN+rVV10 relaxation of the stack in our DFT code, 16 runs (188 atoms): 81 to 198 s each on 16 vCPUs (AMD EPYC, Intel Xeon)."]}